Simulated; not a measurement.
{"formula": "La2CuAg", "space_group": "Pmc2_1", "property": "orbital make-up of the electronic states", "method": {"name": "r²SCAN, with Löwdin's projections of the states", "program": "our DFT code", "known_error": "In our tests on 61 crystals, our DFT code and VASP agreed within 0.05 eV on a centre and 1 point on a share nine times in ten, but another choice of orbitals often changes a share by 10 to 60% of itself, and typically moves a centre by 0.1 eV, or by 0.3 for an early metal's d and 0.7 for a metal's p."}, "notes": ["Our DFT code projects the states on free atoms' orbitals, made orthogonal by Löwdin's method, and our own script averages over energy, so counts and shares are approximate.", "A shell's centre is the mean energy of the middle 80% of its filled states, over all its element's atoms, and its marks are the means around their 10% and 90% points. Its count includes its share of the bonds, so a formally empty shell has one too.", "Energies are from the Fermi level, and states are counted down to −12 eV, or −17 for La 5d. A shell may have gaps between its marks, so its centre is a mean and needn't be a level. Weight in a distant band can pull a mark far out, and the centre too.", "Densities of states are of both spins, and are converged to about 5%, except beside narrow peaks and in dips. Those at the Fermi level are averaged over about 0.1 eV, so beside a steep edge they take in its tail.", "The rest of the states lies in shells that aren't named, such as most elements' outer s, or in no orbital, as between the atoms. Most metals' empty p shells aren't projected on, so their neighbours' counts and shares take in part of that weight.", "The d shell of La is wide enough to take in part of the neighbours' states, so its weight in the filled states and at the Fermi level can be too high.", "The f shell of La is empty in the free atom, so its count is mixed in from other states, and its weight in the filled states and at the Fermi level depends much on the projection."], "structure": {"cell": {"a": 4.804, "b": 5.83, "c": 7.642}, "sites": [["La", "2a", 0, 0.1441, 0], ["La", "2b", 0.5, 0.3844, 0.3607], ["Cu", "2a", 0, 0.3576, 0.6395], ["Ag", "2b", 0.5, 0.1174, 0.7108]], "relaxed_in": "r²SCAN", "starting_structure": "a calculated one from the Open Quantum Materials Database"}, "values": {"filled_shells": {"La 5d": {"electrons_per_atom": 2.3, "centre_eV": -1.57, "lower_mark_eV": -4.4, "upper_mark_eV": -0.2}, "La 4f": {"electrons_per_atom": 0.1, "centre_eV": -1.56, "lower_mark_eV": -4.9, "upper_mark_eV": -0.2}, "Cu 3d": {"electrons_per_atom": 9.7, "centre_eV": -3.1, "lower_mark_eV": -3.4, "upper_mark_eV": -2.8}, "Ag 4d": {"electrons_per_atom": 9.7, "centre_eV": -5.45, "lower_mark_eV": -5.6, "upper_mark_eV": -5.0}}, "states_at_the_fermi_level_per_eV_per_atom": 0.54, "mean_states_per_eV_per_atom_in_ranges_from_the_fermi_level": {"−1.5 to 0 eV": 0.66, "−0.3 to 0 eV": 0.84, "0 to 0.3 eV": 0.75, "0 to 1.5 eV": 1.27}, "shares_at_the_fermi_level_percent": {"La 5d": 71, "La 4f": 7, "Cu 3d": 2, "Ag 4d": 1, "the rest": 18}, "states_at_the_fermi_level_per_eV_per_atom_of_its_element": {"La 5d": 0.77, "La 4f": 0.079, "Cu 3d": 0.053, "Ag 4d": 0.03}}, "ground_state": {"method": "r²SCAN", "program": "our DFT code", "energy_above_hull_meV_per_atom": 16, "magnetic_order": "none"}, "notes_on_the_results": {"notes": ["Within 1.5 eV of the Fermi level the density of states, per eV and atom and averaged over about 0.1 eV, is highest (1.77) at +1.05 eV. Within 1.5 eV of the Fermi level it is lowest (0.076) at the lower end of that range."]}, "run_times": {"this_property": ["Our DFT code, r²SCAN single point with density of states (8 atoms, 240 k-points, 1,386-point k-mesh for the density of states): 42 s on 16 vCPUs (AMD EPYC)."]}}